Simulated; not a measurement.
{"formula": "CaInAlF6", "space_group": "P312", "property": "relaxed structure and formation energy", "method": {"name": "r²SCAN", "program": "dft", "known_error": "On oxides and halides in our tests, it missed measured formation enthalpies by 0.07 eV per atom and volumes by 1% on average. Its competing phases and elements may have used any of our builds. Put on one zero, their energies agreed within 0.13 meV per atom in nine of ten, but about one magnetic run in fifty ended in another state."}, "notes": ["A learned potential took the relaxation's first steps, and DFT finished it. No distortion of lower symmetry was looked for, except any that an order of spins or orbitals brings, so the crystal may be unstable against one.", "The hull is built from a list of measured and predicted phases of these elements, in the same method. Most of those were relaxed by a learned potential and then loosely by DFT, which in a few left the potential's cell as it was.", "Our list of phases has no other structure of this formula, so none was compared.", "The gap of a halide in r²SCAN is typically 25 to 35% too narrow, by our tests."], "structure": {"cell": {"a": 5.573, "c": 5.645}, "sites": [["Ca", "1a", 0, 0, 0], ["In", "1d", "1/3", "2/3", 0.5], ["Al", "1e", "2/3", "1/3", 0], ["F", "6l", 0.3904, 0.0725, 0.8172]], "relaxed_in": "r²SCAN", "before_relaxation": {"source": "a calculated one from the Alexandria database", "space_group": "P312", "cell": {"a": 5.65, "c": 5.698}, "sites": [["Ca", "1a", 0, 0, 0], ["In", "1d", "1/3", "2/3", 0.5], ["Al", "1e", "2/3", "1/3", 0], ["F", "6l", 0.3896, 0.0734, 0.8166]]}}, "values": {"formation_energy_eV_per_atom": -3.467, "energy_above_hull_meV_per_atom": 85, "cohesive_energy_eV_per_atom": 4.95, "band_gap_eV": 4.39, "gap_is_direct": false, "least_direct_gap_eV": 4.53, "density_g_per_cm3": 3.24, "volume_Å3_per_atom": 16.87, "magnetic_order": "none", "dimensions_of_bonding": 3, "is_polar": false, "nearest_neighbours_Å": {"Al–F": 1.82, "Ca–F": 2.25, "In–F": 2.78}, "neighbours": {"Ca": "6 F at 2.25 Å", "In": "6 F at 2.78 Å [InF₆ octahedron, angles 83 to 105°]", "Al": "6 F at 1.82 Å [AlF₆ octahedron, angles 86 to 92°]", "F": "1 Al at 1.82 Å, 1 Ca at 2.25 Å and 1 In at 2.78 Å"}, "shortest_distances_of_other_pairs_Å": {"Ca–Al": 3.22}, "lowest_mixture_of_other_formulas": [{"formula": "AlF3", "space_group": "R-3c", "share_of_atoms": 0.444, "formation_energy_eV_per_atom": -3.87, "structure_is_from": "the Materials Project"}, {"formula": "CaF2", "space_group": "Fm-3m", "share_of_atoms": 0.333, "formation_energy_eV_per_atom": -4.245, "structure_is_from": "the Materials Project"}, {"formula": "InF2", "space_group": "C2/c", "share_of_atoms": 0.167, "formation_energy_eV_per_atom": -2.498, "structure_is_from": "Alexandria"}, {"formula": "In", "share_of_atoms": 0.056}], "energy_above_that_mixture_meV_per_atom": 85}, "notes_on_the_results": {"notes": ["Through its 6 F, Ca shares edges with 3 Al, and corners with 6 In. Through its 6 F, In shares corners with 6 Ca and 6 Al. Through its 6 F, Al shares edges with 3 Ca, and corners with 6 In.", "The formation energy is relative to fcc Ca, tetragonal In, fcc Al and F₂ molecules.", "No moments survive from a start with parallel spins.", "The band gap is indirect, from a point near k = (0.33, 0.33, 0.2) to M. The least direct gap lies at M. Here k is in the reciprocal axes of the conventional cell."]}, "run_times": {"relaxation_and_ground_state": ["The learned potential PET-MAD, first guess at the structure, which DFT may not use (9 atoms): 14 s on 4 vCPUs (AMD EPYC).", "r²SCAN single point (9 atoms, 4×4×4 k-mesh, spin-polarised): 9 s on 4 vCPUs (AMD EPYC).", "r²SCAN relaxation (9 atoms, 4×4×4 k-mesh, 6 steps): 15 s on 4 vCPUs (AMD EPYC).", "r²SCAN relaxation (9 atoms, 7×7×7 k-mesh, 2 steps): 9 s on 16 vCPUs (AMD EPYC).", "r²SCAN single point with band energies, 3 runs (9 atoms, 4×4×4 k-mesh): from 10 s (bands at 21 k-points) to 16 s (bands at 67 k-points) on 4 vCPUs (AMD EPYC), summing to 37 s.", "Together these used 7.4 vCPU-minutes."]}}